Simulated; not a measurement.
{"formula": "V2I3Br3", "space_group": "Pm", "property": "magnetic ordering temperature, exchange couplings and magnons", "method": {"name": "r²SCAN+U+rVV10 (U = 1 eV on V) fit to collinear orders' energies, with a classical Monte Carlo", "program": "The DFT code and UppASD 6.0.2", "known_error": "On oxides and fluorides with a U it was mostly too low, and came within a quarter of the measured ordering temperature for 7 of 9 in our first test but only 1 of 11 in a second, where it gave 0.1 to 2 times the measured one, and it was far too high for a ferromagnetic iodide."}, "notes": ["The couplings are from the energies of collinear orders, with the relaxed crystal held. 21 runs were made, in cells of up to 16 atoms. The k-meshes have 36 to 72 points.", "The Curie–Weiss temperature is much rougher than an ordering temperature, and can have the wrong sign where couplings compete.", "A coupling's neighbours are the number of such pairs that an atom of its first site has, on average.", "With the same couplings, quantum spins S would have mean-field and Curie–Weiss temperatures (S + 1)/S times as large as these classical ones.", "With a U the couplings and magnons may still be too strong. Classical spins order too low, which can hide that in the temperature.", "The values leave out spin–orbit coupling.", "The remaining notes are on the crystal's structure and ground state.", "In our tests on five chlorides and bromides, the gap in r²SCAN with a U was up to 1.5 eV too narrow.", "r²SCAN+U+rVV10 can choose the wrong magnetic order, or give one to a crystal that really has none."], "caution": "Some of these results are doubtful; see the notes after them.", "structure": {"cell": {"a": 6.678, "b": 6.413, "c": 6.89, "beta": 118.31}, "sites": [["V", "2c", 0, 0.2528, 0], ["I", "1a", 0.0144, 0, 0.6852], ["I", "1a", 0.3257, 0, 0.3167], ["I", "1b", 0.6717, 0.5, 0.68], ["Br", "1a", 0.7069, 0, 0.0078], ["Br", "1b", 0.2978, 0.5, 0.995], ["Br", "1b", 0.9861, 0.5, 0.2845]], "relaxed_in": "r²SCAN+U+rVV10 (U = 1 eV on V)", "starting_structure": "a calculated one from the Open Quantum Materials Database"}, "values": {"neel_temperature_K": null, "mean_field_temperature_K": 41, "curie_weiss_temperature_K": 22, "model_keeps_the_order": true, "magnon_bandwidth_meV": 19, "fastest_magnon_speed_km_per_s": 4.6, "mean_spins_with_what_they_induce_μB": {"V": 2.0}, "chief_couplings": [{"pair": "V–V", "distance_Å": 3.17, "neighbours": 1, "spins": "opposed", "J_meV": -1.02}, {"pair": "V–V", "distance_Å": 3.24, "neighbours": 1, "spins": "opposed", "J_meV": -1.45}, {"pair": "V–V", "distance_Å": 6.41, "neighbours": 2, "spins": "parallel", "J_meV": 4.11}]}, "ground_state": {"method": "r²SCAN+U+rVV10", "program": "dft", "energy_above_hull_meV_per_atom": 50, "magnetic_order": "antiferromagnetic"}, "notes_on_the_results": {"notes": ["They are fitted to E = −Σ J e·e over pairs of unit vectors, so a positive J favours parallel spins. There are 7 couplings, out to 7.4 Å, which take in those of longer bonds. Of the couplings, 4 are too small to tell from none, and taken as none. The fit misses the energies by 0.23 meV per spin, where those energies span 10 meV per spin. So large a misfit could hide weak couplings that matter, so the results are rough.", "All of one atom's couplings add up to: V +10.7 meV. In such a sum each counts as positive where it favours this order. In the model, parallel spins lie 2.5 meV per spin above this order, with the structure held.", "In the model this order is stable against every small turn, so no spiral, canting or other order lies lower.", "In a classical Monte Carlo (UppASD) it orders at 1.6 K, against 41 K in mean field. Its couplings of over a twentieth of the strongest join the spins only into chains. The Monte Carlo's figure then rests on what little holds the order together, and on the shape of the sample that was simulated, so it isn't given as a value. Whether and where the real crystal orders would also depend on quantum fluctuations and on the anisotropy, which is left out.", "The magnons are from linear spin-wave theory without anisotropy. The long waves' speed in the slowest direction couldn't be settled."]}, "run_times": {"this_property": ["r²SCAN+U+rVV10 single point, 20 runs (spin-polarised): from 16 s (16 atoms, 48 k-points) to 71 s (16 atoms, 45 k-points) on 16 vCPUs (Intel Xeon), summing to 12 min.", "r²SCAN+U+rVV10 single point (8 atoms, 72 k-points, spin-polarised): 48 s on 4 vCPUs (Intel Xeon).", "UppASD, classical Heisenberg Monte Carlo temperature scan with the model's ground state and spin waves (4 spins and 8 couplings per cell, supercells of some thousands of spins): 17 s on 16 vCPUs (AMD EPYC).", "Together these used 3.2 vCPU-hours."]}}